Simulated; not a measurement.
{"formula": "V2Mn2Ga", "space_group": "I4mm", "property": "Bader charges", "method": {"name": "r²SCAN, with Bader's analysis of the density", "program": "our DFT code", "known_error": "In our tests on over 100 crystals, our DFT code's and VASP's mean charges of an element differed by 0.01 e in the median, and by about 0.3 e at most, in perchlorates, where our DFT code's match a calculation with all the electrons."}, "notes": ["Sites are numbered by element in the order of the structure's list, and are given only where an element's atoms differ by 0.05 e or more.", "A Bader charge is not an oxidation state: in a salt it's usually smaller, and in an alloy it also counts how the atoms share the space.", "Our own script averages the atoms' charges, and gives any maximum of the density on a bond between two like atoms of a non-metal or metalloid to those atoms.", "Electrons between the atoms, as in an electride, count as an atom's unless the density has a maximum there.", "The remaining notes are on the crystal's structure and ground state.", "r²SCAN can give a metal moments that are too large, or that the real one lacks, and can choose the wrong order.", "r²SCAN's large moments on V or Mn made several metals' volumes over 5% too large in our tests."], "structure": {"cell": {"a": 3.129, "c": 14.352}, "sites": [["V", "2a", 0, 0, 0], ["V", "2a", 0, 0, 0.2036], ["Mn", "2a", 0, 0, 0.408], ["Mn", "2a", 0, 0, 0.608], ["Ga", "2a", 0, 0, 0.8064]], "relaxed_in": "r²SCAN", "starting_structure": "a calculated one from the Alexandria database"}, "values": {"mean_charges_e": {"V": 0.59, "Mn": -0.29, "Ga": -0.61}, "charges_of_unlike_sites_e": {"Mn1": -0.13, "Mn2": -0.44}, "mean_basin_volumes_Å3": {"V": 12.2, "Mn": 14.7, "Ga": 16.5}}, "ground_state": {"method": "r²SCAN", "program": "our DFT code", "energy_above_hull_meV_per_atom": 30, "magnetic_order": "ferrimagnetic"}, "run_times": {"this_property": ["Our DFT code, r²SCAN single point with Bader charges (5 atoms, 1,600 k-points, spin-polarised): 97 s on 4 vCPUs (AMD EPYC)."]}}